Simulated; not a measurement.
{"formula": "InPO4", "space_group": "Pnma", "property": "pair of antisites", "of": {"defect": "O and P on each other's sites", "ends_as": "another defect, in which an exchanged atom lies far from the site that it was given", "charge": 0}, "method": {"name": "r²SCAN supercell, relaxed in a fixed cell", "program": "dft", "known_error": "It wasn't checked against measurement; in our tests larger cells changed it by up to 0.52 eV, and may change it by more where the two atoms aren't neighbours or leave their sites."}, "notes": ["Two nearby atoms of unlike elements, from among O and P, were exchanged in a supercell of 96 atoms that repeats every 11.3 Å, and all atoms were relaxed in the fixed cell.", "Only the neutral defect was calculated, though in a crystal with a gap a charged one may cost less.", "An element's sites are numbered in the order in which the structure lists them.", "The remaining notes are on the crystal's structure and ground state.", "A real form can lie above another if it is made at high pressure or temperature. DFT can also misrank two forms, as r²SCAN puts rutile above anatase, and hcp Co above bcc.", "The gap in r²SCAN is typically 20 to 30% too narrow, by our tests."], "structure": {"cell": {"a": 8.926, "b": 6.923, "c": 4.829}, "sites": [["In", "4a", 0, 0, 0], ["P", "4c", 0.1774, 0.25, 0.4822], ["O", "4c", 0.1219, 0.25, 0.7877], ["O", "4c", 0.3527, 0.25, 0.4611], ["O", "8d", 0.1256, 0.0639, 0.3459]], "relaxed_in": "r²SCAN", "starting_structure": "a calculated one from the Materials Project"}, "values": {"energy_to_exchange_two_nearby_atoms_eV": 11.8}, "ground_state": {"method": "r²SCAN", "program": "dft", "energy_above_hull_meV_per_atom": 6, "magnetic_order": "none"}, "notes_on_the_results": {"notes": ["The cheapest pair is O3–P (1.52 Å), whose exchange takes 11.80 eV.", "The exchanged O ends 1.0 Å from the site that it was given, so the energy is that of what the swap turns into, and not of a plain pair of antisites. The distances that shorten by 0.4 Å or more, to under 3.6 Å, are 1 O–P from 2.46 to 1.58 Å, 1 O–P from 3.40 to 2.92 Å, 1 In–O from 4.23 to 3.58 Å, 1 O–O from 3.57 to 2.67 Å, 3 O–O from 3.58 to 3.08 Å, 1 O–O from 3.69 to 3.16 Å and 1 more, which may include new bonds. In all, 2 O and 1 P move by 0.6 to 1.0 Å.", "The crystal's gap in r²SCAN is 3.74 eV, and the swap leaves 2.0 electrons in it, about 0.4 eV above the valence band, and 2.0 electrons in it, about 1.7 eV above the valence band.", "A learned potential (PET-OMat) finds that O3–P (1.52 Å) goes back, so DFT started that pair from the undistorted crystal. Also relaxed: O1–P (1.56 Å), 0.41 eV higher; O3–P (3.30 Å) from a pushed guess, 1.64 eV higher; O3–P (3.57 Å), 3.51 eV higher; O3–P (3.30 Å) from its first guess, 3.70 eV higher; O2–P (1.57 Å), 4.54 eV higher. Further pairs were relaxed only with that potential, which puts O2–P (3.95 Å) and O2–P (3.60 Å) higher, though it can misrank them. The relaxation kept any symmetry that the pair has, which may be all that stops its atoms from going back.", "The remaining notes are on the crystal's structure and ground state.", "The crystal lies 6 meV per atom above another structure of this formula, a measured one (COD 2310636) in space group Cmcm."]}, "run_times": {"this_property": ["The learned potential PET-OMat, relaxations of a supercell with an antisite pair, 2 runs (96 atoms): 2.2 min (3 defect positions) and 3.2 min (4 defect positions) on 16 vCPUs (AMD EPYC).", "r²SCAN relaxation in a fixed cell, 11 runs (96 atoms, 9 k-points): from 56 s (12 steps) to 5.0 min (24 steps) on 16 vCPUs, summing to 28 min.", "r²SCAN single point, 15 runs (96 atoms): from 39 s to 2.4 min (both of those: 9 k-points, spin-polarised) on 16 vCPUs, summing to 20 min.", "r²SCAN single point, 2 runs (24 atoms): 21 s (36 k-points) and 27 s (64 k-points) on 4 vCPUs (Intel Xeon).", "Together these used 14 vCPU-hours.", "Its runs, timed or not, include those on the perfect crystal."]}}